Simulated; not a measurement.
{"formula": "La4SnS3", "space_group": "I4/mmm", "property": "relaxed structure and formation energy", "method": {"name": "r²SCAN+rVV10", "program": "dft"}, "notes": ["A learned potential took the relaxation's first steps, and DFT finished it. No distortion of lower symmetry was looked for, except any that an order of spins or orbitals brings, so the crystal may be unstable against one.", "The values with spin–orbit coupling rest on a further run, with no atom moved. All the others leave it out.", "The hull is built from a list of measured and predicted phases of these elements, in the same method. Most of those were relaxed by a learned potential and then loosely by DFT, which in a few left the potential's cell as it was.", "The states at the Fermi level are averaged over about 0.1 eV.", "A label such as La1 counts that element's sites, in the structure's order.", "The formation energy is relative to double hcp La, grey Sn and orthorhombic S₈.", "Our list of phases has no other structure of this formula, so none was compared."], "structure": {"cell": {"a": 6.075, "c": 12.11}, "sites": [["La", "4c", 0, 0.5, 0], ["La", "4e", 0, 0, 0.2589], ["Sn", "2a", 0, 0, 0], ["S", "2b", 0, 0, 0.5], ["S", "4d", 0, 0.5, 0.25]], "relaxed_in": "r²SCAN+rVV10", "before_relaxation": {"source": "a calculated one from the Alexandria database", "space_group": "I4/mmm", "cell": {"a": 6.09, "c": 12.134}, "sites": [["La", "4c", 0, 0.5, 0], ["La", "4e", 0, 0, 0.26], ["Sn", "2a", 0, 0, 0], ["S", "2b", 0, 0, 0.5], ["S", "4d", 0, 0.5, 0.25]]}}, "values": {"formation_energy_eV_per_atom": -2.036, "energy_above_hull_meV_per_atom": 50, "cohesive_energy_eV_per_atom": 5.74, "band_gap_eV": 0.0, "states_at_fermi_level_per_eV_per_atom": 0.39, "unenhanced_sommerfeld_coefficient_mJ_per_K2_per_mol_of_atoms": 0.92, "density_g_per_cm3": 5.72, "volume_Å3_per_atom": 27.94, "magnetic_order": "none", "formation_energy_with_spin_orbit_eV_per_atom": -2.038, "band_gap_with_spin_orbit_eV": 0.0, "states_at_fermi_level_with_spin_orbit_per_eV_per_atom": 0.39, "dimensions_of_bonding": 3, "is_polar": false, "nearest_neighbours_Å": {"La–S": 2.92, "La–Sn": 3.04}, "neighbours": {"La1": "4 S (2 at 3.03 and 2 at 3.04 Å) and 2 Sn at 3.04 Å", "La2": "5 S (1 at 2.92 and 4 at 3.04 Å) and 1 Sn at 3.14 Å", "Sn": "6 La (4 at 3.04 and 2 at 3.14 Å) [octahedron]", "S1": "6 La (2 at 2.92 and 4 at 3.04 Å)", "S2": "6 La (2 at 3.03 and 4 at 3.04 Å)"}, "lowest_mixture_of_other_formulas": [{"formula": "LaS", "space_group": "Fm-3m", "share_of_atoms": 0.75, "formation_energy_eV_per_atom": -2.466, "structure_is_from": "the Materials Project"}, {"formula": "LaSn", "space_group": "Cmcm", "share_of_atoms": 0.25, "formation_energy_eV_per_atom": -0.943, "structure_is_from": "the Materials Project"}], "energy_above_that_mixture_meV_per_atom": 50}, "notes_on_the_results": {"notes": ["Through its 4 S, La1 shares edges with 4 La, and corners with 12 La (La–S–La 90 to 180°). Through its 5 S, La2 shares edges with 8 La, and corners with 9 La (La–S–La 92 to 180°). That count leaves out Sn.", "No lower state came from starting with parallel spins."], "on_the_method": {"known_error": "On compounds with a large volume per atom in our tests, it missed measured formation enthalpies by 0.06 eV per atom and volumes by 1.7% on average. Its competing phases and elements may have used any of our builds. Put on one zero, their energies agreed within 0.13 meV per atom in nine of ten, but about one magnetic run in fifty ended in another state."}}, "run_times": {"relaxation_and_ground_state": ["The learned potential PET-MAD, first guess at the structure, which DFT may not use (8 atoms): 13 s on 4 vCPUs (AMD EPYC).", "r²SCAN+rVV10 single point, 5 runs (8 atoms): from 7 s (147 k-points, light settings) to 13 s (75 k-points, spin-polarised) on 4 vCPUs (AMD EPYC), summing to 50 s.", "r²SCAN+rVV10 relaxation (8 atoms, 200 k-points, 5 steps): 9 s on 16 vCPUs (AMD EPYC).", "r²SCAN+rVV10 single point with band energies (8 atoms, 200 k-points, bands at 112 k-points): 10 s on 16 vCPUs (AMD EPYC).", "r²SCAN+rVV10 single point with density of states (8 atoms, 75 k-points, 600-point k-mesh for the density of states): 12 s on 4 vCPUs (AMD EPYC).", "r²SCAN+rVV10+SOC single point with density of states (8 atoms, 75 k-points, 600-point k-mesh for the density of states): 16 s on 16 vCPUs (AMD EPYC).", "Together these used 14 vCPU-minutes."]}}